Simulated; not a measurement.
{"formula": "Pr2SiO4(CN2)", "space_group": "P-1", "property": "orbital make-up of the electronic states", "method": {"name": "r²SCAN, with Löwdin's projections of the states", "program": "our DFT code", "known_error": "In our tests on 61 crystals, our DFT code and VASP agreed within 0.05 eV on a centre and 1 point on a share nine times in ten, but another choice of orbitals often changes a share by 10 to 60% of itself, and typically moves a centre by 0.1 eV, or by 0.3 for an early metal's d and 0.7 for a metal's p."}, "notes": ["Our DFT code projects the states on free atoms' orbitals, made orthogonal by Löwdin's method, and our own script averages over energy, so counts and shares are approximate.", "A shell's centre is the mean energy of the middle 80% of its filled states, over all its element's atoms, and its marks are the means around their 10% and 90% points. Its count includes its share of the bonds, so a formally empty shell has one too.", "What a shell has below the lowest energy that is counted, as in the 2s bands of N, O and F, is left out, so its count can be short.", "Energies are from the valence-band top, and states are counted down to −12 eV. A shell may have gaps between its marks, so its centre is a mean and needn't be a level. Weight in a distant band can pull a mark far out, and the centre too.", "The shares of the highest filled and the lowest empty state are means over any states that are degenerate with them. Those within 0.3 eV can differ, since a flatter band nearby can outweigh that state.", "The rest of the states lies in shells that aren't named, such as most elements' outer s, or in no orbital, as between the atoms. Most metals' empty p shells aren't projected on, so their neighbours' counts and shares take in part of that weight.", "The d shell of Pr is wide enough to take in part of the neighbours' states, so its weight in the filled states can be too high.", "The remaining notes are on the crystal's structure and ground state.", "Pr is calculated as trivalent, with its 4f electrons held in the core, so their moment and levels are left out. Its PAW file is pslibrary's, regenerated with an added f projector that was set by agreement with VASP.", "Pr's filled 4f level can really lie above the anions' bands, and narrow the gap greatly.", "The gap in r²SCAN is usually too narrow, unless a real 4f level lies inside it."], "values": {"filled_shells": {"Pr 5d": {"electrons_per_atom": 1.2, "centre_eV": -3.55, "lower_mark_eV": -5.6, "upper_mark_eV": -1.1}, "Si 3p": {"electrons_per_atom": 0.8, "centre_eV": -4.62, "lower_mark_eV": -5.2, "upper_mark_eV": -3.3}, "C 2p": {"electrons_per_atom": 1.9, "centre_eV": -4.54, "lower_mark_eV": -5.2, "upper_mark_eV": -3.6}, "O 2p": {"electrons_per_atom": 5.0, "centre_eV": -3.06, "lower_mark_eV": -5.4, "upper_mark_eV": -1.6}, "N 2p": {"electrons_per_atom": 3.9, "centre_eV": -2.83, "lower_mark_eV": -5.5, "upper_mark_eV": -0.4}}, "shares_within_0.3_eV_of_the_valence_band_top_percent": {"N 2p": 87, "O 2p": 7, "Pr 5d": 3, "the rest": 3}, "shares_within_0.3_eV_of_the_conduction_band_bottom_percent": {"Pr 5d": 69, "C 2p": 15, "N 2p": 6, "O 2p": 4, "Si 3p": 1, "the rest": 6}, "shares_of_the_highest_filled_state_percent": {"N 2p": 89, "O 2p": 6, "Pr 5d": 2, "the rest": 3}, "shares_of_the_lowest_empty_state_percent": {"Pr 5d": 69, "C 2p": 16, "N 2p": 5, "O 2p": 4, "Si 3p": 1, "the rest": 5}}, "structure": {"cell": {"a": 6.485, "b": 6.746, "c": 6.784, "alpha": 86.23, "beta": 72.9, "gamma": 74.18}, "sites": [["Pr", "2i", 0.0455, 0.1786, 0.2149], ["Pr", "2i", 0.4362, 0.2637, 0.6696], ["Si", "2i", 0.457, 0.7988, 0.8126], ["C", "2i", 0.0637, 0.6786, 0.3052], ["O", "2i", 0.2252, 0.9836, 0.8852], ["O", "2i", 0.3632, 0.1111, 0.372], ["O", "2i", 0.3866, 0.6333, 0.697], ["O", "2i", 0.4116, 0.2728, 0.0182], ["N", "2i", 0.0217, 0.4334, 0.76], ["N", "2i", 0.1407, 0.7979, 0.3735]], "relaxed_in": "r²SCAN", "starting_structure": "a calculated one from the Materials Project"}, "ground_state": {"method": "r²SCAN", "program": "our DFT code", "energy_above_hull_meV_per_atom": 0, "magnetic_order_without_4f_moments": "none"}, "run_times": {"this_property": ["Our DFT code, r²SCAN single point with density of states (20 atoms, 80 k-points, 810-point k-mesh for the density of states): 86 s on 16 vCPUs (AMD EPYC)."]}}